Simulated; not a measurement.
{"step": "CH3CH* → CH3C* + H*", "face": "HfSi(210)", "about": "Part of a network of reactions for the thermal atomic layer deposition of HfSi on itself. The slab was cut from the crystal at rev-vdW-DF2's lattice (a = 6.878, b = 3.778, c = 5.234 Å), and is 6.0 Å thick, with its lowest 42% of atoms held and Si outermost. In rev-vdW-DF2 it had the lowest surface energy of 39 endings of 9 low-index faces that aren't polar, each in its smallest cell, at chemical potentials midway between those of the film's equilibria with its two neighbouring solids. In rev-vdW-DF2's tests of this slab with Cl, CO and an adatom, a finer k-mesh than the energies' moved an energy of adsorption by up to 0.004 eV (0.2%), a wider cell (where the site was the same) by 0.009 eV (0.5%), and more held layers by 0.07 eV (4.1%), where the percentages are of those energies' mean size.", "method": "Plane-wave PAW DFT in our DFT code. rev-vdW-DF2 made the structures and vibrations, from starts that learned potentials proposed, and r²SCAN+rVV10, optB88-vdW and RPBE are single points on those structures. optB88-vdW is close kin to rev-vdW-DF2, so their agreement shows little, and RPBE has no dispersion, so it binds large fragments too weakly. A star marks what is adsorbed. Each fragment is alone in its cell on a clean face, where a film that grows is crowded and rough. Energies are electronic, with no zero-point energy unless they say so. The slab is Hf24Si24, with its lowest 20 atoms held, in a cell of 1.07 nm² by 22.5 Å, with a dipole correction. Its k-mesh is 2×2 shifted for structures and 3×3 for energies, which are extrapolated from a Gaussian smearing of 0.2 eV. Each energy had a search for lower electronic states. rev-vdW-DF2's also tested for a magnet, and the other methods have spin only where it found one. Wavenumbers are with the slab held still, so by the reduced mass the stretch of a bond to one of its atoms is too low, by up to about half where that atom is much the lighter. Reactants and products are each at their lowest found, and apart, from runs that aren't among those timed here. Atoms count as bonded within 1.22 times the sum of their covalent radii plus 0.1 Å, and hollows of different stacking aren't told apart.", "search": "The learned potential PET-MAD began 18 scans and 40 guesses with the bonds half made, and refined the lowest, which it also tried at 24 other places. Another learned potential climbed from 32 copies of the lowest tops. DFT tried 4 of the lowest paths, and a lower one may exist. Moves between sites and conformers are taken to be faster than the step. One calculator jumped between all these structures, which is the likely cause of any warning on its trajectory's energy.", "known_errors": ["Against 15 barriers of small molecules on Ru, Rh, Ir and NiAl, derived from measurements (three are those of functionals that match molecular beams, one of them RPBE), the mean absolute error was 0.41 eV (46% of the mean size) in rev-vdW-DF2, 0.50 (55%) in r²SCAN+rVV10, 0.35 (39%) in optB88-vdW and 0.16 (18%) in RPBE. On average rev-vdW-DF2 put the 7 from the gas 0.56 eV (77%) too low, the 5 splittings on the surface 0.29 eV (31%) too low and the 3 recombinations 0.28 eV (22%) too high. In rev-vdW-DF2, 29 differences between them of over 0.2 eV (0.87 on average) were 58% off, and 86% had the right sign. So rev-vdW-DF2 missed our pass mark (0.2 eV and 25%, with differences under 50% off and 85% right in sign). RPBE met it. Trends between faces are barely tested. No measured case had a halogen, a precursor or a large ligand, or was on Mo or a silicide.", "A random 162 steps were searched again on PET-MAD alone, about three times as hard and from another seed. In rev-vdW-DF2 its top was over 0.1 eV lower (about 14% of a typical barrier) in 24, and that much higher in 11. Only 10 of the lower ones were converged saddles that lead to the products, and those were at most 0.5 eV lower.", "As a test of the program alone, VASP made r²SCAN+rVV10 single points on the same structures for 1099 steps of smaller fragments without spin. Its barriers differed from our DFT code's by a mean 0.004 eV (0.6% of their mean size), and by at most 0.03."], "outcome": "The top is a saddle that was converged on DFT's forces, with a negative curvature along its mode. DFT relaxations from its two sides gave the structures before and after it. Those could stop at 0.05 eV/Å, so either may be a shelf and no true minimum.", "top_above_the_reactants_eV": {"rev-vdW-DF2": 1.05, "r²SCAN+rVV10": 1.15, "optB88-vdW": 1.08, "RPBE": 1.11, "range": "0.10 eV, 9% of their mean size (0.10 eV without RPBE)"}, "reaction_energy_eV": {"rev-vdW-DF2": 0.4, "r²SCAN+rVV10": 0.44, "optB88-vdW": 0.4, "RPBE": 0.45, "range": "0.05 eV, 12% of their mean size (0.04 eV without RPBE)", "signs": "agree"}, "rates": {"about": "By transition-state theory, at kT/h over the highest in free energy of the top and the two sides, with no tunnelling, diffusion or count of equivalent paths. Where two fragments meet, a constant is per site, and is to be multiplied by both coverages. The adsorbate's atoms vibrate harmonically on a rigid slab, with imaginary modes and those under 50 cm⁻¹ raised to that, which understates the entropy of what is loosely bound.", "°C": [200, 300, 400], "forward": {"rev-vdW-DF2_zero_point_change_to_the_top_eV": -0.15, "rev-vdW-DF2_prefactor_over_the_top_at_300_°C_per_s": "8.7e+12", "log10_rate_constant_per_s": {"rev-vdW-DF2": [3.3, 5.1, 6.3], "r²SCAN+rVV10": [2.2, 4.1, 5.5], "optB88-vdW": [3.0, 4.8, 6.0], "RPBE": [2.6, 4.5, 5.8], "range": [1.1, 1.0, 0.8], "range_without_RPBE": [1.1, 1.0, 0.8]}}, "backward": {"rev-vdW-DF2_zero_point_change_to_the_top_eV": -0.03, "rev-vdW-DF2_prefactor_over_the_top_at_300_°C_per_s": "5.8e+12", "log10_rate_constant_per_s": {"rev-vdW-DF2": [6.2, 7.4, 8.2], "r²SCAN+rVV10": [5.4, 6.8, 7.7], "optB88-vdW": [5.7, 7.0, 7.9], "RPBE": [6.0, 7.2, 8.1], "range": [0.8, 0.6, 0.5], "range_without_RPBE": [0.8, 0.6, 0.5]}}}, "in_rev-vdW-DF2": {"apart": {"CH3CH*": "C to 2 Hf and 1 Si; H to 1 Hf (×2); C to 1 Hf", "CH3C*": "C to 2 Hf and 1 Si; C to 1 Hf", "H*": "H to 2 Hf"}, "along_the_path": {"before": {"eV_against_the_top_on_the_structures_mesh": -1.04, "parting_C1–H2_Å": 1.12, "bonded": "C to 2 Hf and 1 Si; H to 1 Hf (×2); C to 1 Hf"}, "top": {"eV_against_the_top_on_the_structures_mesh": 0.0, "parting_C1–H2_Å": 1.7, "bonded": "C to 2 Hf and 1 Si; H to 1 Hf (×2); C to 1 Hf"}, "after": {"eV_against_the_top_on_the_structures_mesh": -0.73, "parting_C1–H2_Å": 2.76, "bonded": "C to 2 Hf and 1 Si; H to 2 Hf; C to 1 Hf; H to 1 Hf"}}, "at_the_top": {"bonds_to_the_slab_Å": {"C1–Si(s)": [1.96], "C1–Hf(s)": [2.17, 2.29], "H2–Hf(s)": [1.9], "C3–Hf(s)": [2.64], "H5–Hf(s)": [2.21]}, "own_bonds_Å": {"C1–C3": 1.5, "C3–H4": 1.1, "C3–H5": 1.16, "C3–H6": 1.1}, "bader_charge_e": -1.47, "bader_charges_e": {"C1": -1.23, "H2": -0.23, "C3": -0.02, "H4": 0.04, "H5": -0.07, "H6": 0.04}, "work_function_eV": {"clean": 4.4, "with_it": 4.1}, "d_band_centre_of_the_bonded_atoms_when_clean_eV": 1.42, "largest_move_of_a_slab_atom_Å": 0.19, "wavenumbers_cm-1": "1015i 181 210 263 349 387 449 557 977 1007 1087 1335 1384 1490 1594 2401 2933 2991", "structure_Å": "C1 0.00 0.00 0.82; H2 0.51 -1.62 0.89; C3 -0.91 0.00 2.01; H4 -1.02 -1.01 2.45; H5 -2.00 0.32 1.78; H6 -0.62 0.72 2.79; Hf(s) 1.10 -0.97 -0.79; Hf(s) -1.89 0.38 -0.42; Si(s) 0.47 1.74 0.04"}}, "run_times": ["a search for a fragment's poses with the learned potential PET-MAD (54 atoms): 101 s on 16 vCPUs (AMD EPYC).", "a search for a step's saddles with the learned potential PET-MAD (54 atoms): 420 s on 16 vCPUs (Intel Xeon).", "rev-vdW-DF2 search for a saddle and its ends in our DFT code, with the learned potential PET-MAD choosing the steps, 2 runs (54 atoms): 231 to 1,270 s each on 16 vCPUs (AMD EPYC, Intel Xeon).", "rev-vdW-DF2 relaxation of a slab in our DFT code (48 atoms): 69 s on 16 vCPUs (Intel Xeon).", "rev-vdW-DF2 single point on a slab in our DFT code, with a search for lower electronic states, 3 runs (48 to 54 atoms): 25 to 248 s each on 16 vCPUs (AMD EPYC, Intel Xeon).", "r²SCAN+rVV10 single point on a slab in our DFT code, with a search for lower electronic states, 2 runs (48 to 54 atoms): 90 to 229 s each on 16 vCPUs (AMD EPYC, Intel Xeon).", "optB88-vdW single point on a slab in our DFT code, with a search for lower electronic states, 2 runs (48 to 54 atoms): 50 s each on 16 vCPUs (AMD EPYC).", "RPBE single point on a slab in our DFT code, with a search for lower electronic states, 2 runs (48 to 54 atoms): 24 to 27 s each on 16 vCPUs (AMD EPYC).", "searches for saddles and their ends with a learned potential, and not DFT (54 atoms): 21 s on one shared H100.", "rev-vdW-DF2 force constants of an adsorbate by finite differences in our DFT code (54 atoms): 365 s on 16 vCPUs (AMD EPYC)."]}